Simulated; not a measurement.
{"material": "amorphous SiO₂/largely crystalline HfO₂ with an oxide layer of 50% Ca and 50% Nb, at 3.6×10¹⁴ cations/cm²", "family": "thinner and thicker dipole layers between amorphous silica and largely crystalline hafnia", "design": {"dopant": "Ca", "codopant": "Nb", "share": 50, "cations": 4}, "added_cations_1e14_per_cm2": {"Ca": 1.81, "Nb": 1.81}, "method": "Learned potentials made this structure. NEP89 quenched the two films, and PET-MAD relaxed them, and then, with every mass set to 25 u, melted the middle of the stack at 5000 K, held it at 3200 K for 4.5 ps, cooled it to 1400 K in 9 ps and then to 100 K, and relaxed it. r²SCAN at 500 eV (PAW, Γ point, dipole correction) then relaxed it for up to 12 steps, towards 0.12 eV/Å. Atoms tagged 0 stayed where the potentials put them, and those tagged 2 moved as one body. The undoped stacks' and crystalline oxides' values were calculated beforehand in the DFT code, with the same PAW files. A threshold shift is the vacuum step of a blank, which is the same stack with a layer of HfO₂, less this stack's. The blank's layer has as many cations as this one. What HSE06 adds to the blank is taken from a blank with eight. No cell was tested for whether bonds still join the silica to the hafnia.", "check_against_measurements": "At this dose the method failed its check. With La, Al and Y, mean shifts from the blank were 0.165 V off, where predicting no shift gives 0.166, though the three came out in the measured order. From the stack with no layer, which wasn't the check's zero, they were 0.05 V off. The measured values were interpolated or scaled from other doses, and the other elements and quantities are unchecked at this one. No measured shift was compared for Ca. No measured shift was compared for Nb.", "limits": "There is no silicon channel, gate metal or fixed charge, and the layer was put at the interface by hand. The potentials have no explicit long-range electrostatics. PET-MAD's energies favour large dipoles more than r²SCAN's do, so it probably exaggerates differences between layers. The slab's free faces can set its gap. The melt's height is fixed by an assumed volume for each oxide, which the added thickness mostly repeats.", "note": "This is one small glass. Its step scatters from glass to glass by 0.6 to 1.2 V, depending on the layer, so only the mean of many is a prediction. A state's shares are as the DFT code divides it among the atoms, and another division would give other shares.", "zero_of_the_shifts": "The blank only adds HfO₂ to HfO₂, which should shift nothing, yet its vacuum step lies 0.21 ± 0.05 V from that of the stack with no layer, for an unknown cause. So the zero of these shifts is unsure by about that much, and those from the blank were mostly more negative than the measured ones.", "threshold_shift_of_all_cells_V": {"mean": -0.224, "standard_error": 0.067, "cells": 128, "mean_from_the_stack_with_no_layer": -0.011}, "r2SCAN": {"vacuum_step_hafnia_less_silica_eV": -0.77, "slab_gap_eV": 3.36, "highest_filled_state_shares": {"O": 0.95, "Si": 0.0, "Hf": 0.05, "Nb": 0.0, "Ca": 0.0}, "lowest_empty_state_shares": {"O": 0.31, "Si": 0.01, "Hf": 0.02, "Nb": 0.66, "Ca": 0.0}, "threshold_shift_V": -0.037, "largest_force_left_eV_per_angstrom": 0.102, "dopants": {"Ca": {"effective_coordination_number": 5.0, "oxygen_bond_angstrom": 2.365, "share_of_its_oxygens_on_Si": 0.2, "share_of_its_oxygens_on_Hf": 0.9}, "Nb": {"effective_coordination_number": 4.51, "oxygen_bond_angstrom": 1.905, "share_of_its_oxygens_on_Si": 0.22, "share_of_its_oxygens_on_Hf": 0.67}}, "Si_O_Si_bridges": 46, "oxygens_on_one_Si": 4, "O_O_bonds": 0}, "HSE06_on_that_structure": {"vacuum_step_hafnia_less_silica_eV": -0.851, "slab_gap_eV": 4.48}, "structure_from_the_learned_potentials": {"cell_angstrom": [10.5, 10.5, 28.0], "elements": "O Si Si O O Si Si O O Si O O Si O O O O O Si O O O O O O O O O Si O O Si O O O Si Si O O O Si O O O Si O O Si O O Si Si Si O Si O O O O Si O O Si Si Si O Si Si O O O O Hf Hf O Hf Hf O O O Hf Hf O O O O O O O O O O Hf O O O Hf Hf Hf O O O O O O Hf O Hf O O O O O O O O O Hf Hf Hf O O O Hf O O O Hf O O Hf Hf Hf O O Hf O O Hf O O Hf O Hf O O O O Nb O Nb O Ca Ca O", "tags": "10001011111010010011000010101010111011110000100001011100011010100010011012111211221212221212222112122111222112121122222121111112121121222211112211111111111", "positions_angstrom": [[0.016, 0.287, 10.063], [2.773, 7.508, 6.359], [5.548, 6.995, 7.164], [3.584, 1.217, 8.104], [2.636, 0.371, 10.374], [3.217, 6.475, 8.87], [10.175, 5.178, 10.917], [2.64, 3.416, 13.076], [4.902, 10.048, 10.13], [4.983, 9.861, 11.76], [8.112, 2.581, 9.465], [2.497, 7.604, 7.959], [10.234, 10.37, 13.319], [8.548, 8.969, 6.202], [0.393, 4.509, 6.938], [10.286, 8.79, 12.962], [6.854, 7.806, 7.676], [10.115, 5.268, 9.301], [3.998, 0.805, 9.602], [4.293, 8.482, 12.172], [9.142, 8.653, 8.772], [6.147, 5.694, 6.402], [2.276, 0.732, 5.972], [8.913, 0.657, 7.739], [1.198, 4.877, 11.373], [10.33, 0.14, 5.594], [1.444, 2.508, 10.806], [8.212, 4.478, 7.645], [1.231, 0.917, 10.955], [4.796, 1.503, 5.822], [8.984, 4.153, 11.403], [2.027, 4.667, 6.892], [3.13, 6.829, 10.408], [8.938, 0.396, 12.522], [4.951, 2.043, 10.059], [0.05, 9.358, 9.192], [5.083, 3.642, 9.828], [4.339, 0.6, 12.639], [6.534, 9.934, 12.214], [1.875, 7.44, 12.528], [6.69, 4.342, 7.102], [7.545, 0.778, 5.478], [4.416, 7.71, 6.207], [2.776, 3.269, 6.482], [7.614, 0.5, 11.674], [5.593, 3.934, 8.245], [2.401, 5.958, 5.924], [9.656, 5.201, 7.754], [9.346, 6.672, 7.143], [7.304, 2.115, 11.926], [8.824, 0.057, 6.207], [2.32, 3.703, 11.504], [0.442, 7.82, 11.858], [0.71, 8.397, 10.34], [1.202, 10.078, 6.299], [2.55, 5.073, 8.38], [4.798, 6.534, 8.524], [9.898, 6.594, 11.65], [3.68, 4.093, 10.589], [6.364, 1.635, 6.235], [6.366, 4.193, 10.69], [6.475, 1.238, 7.817], [7.717, 3.299, 10.863], [3.366, 1.736, 6.589], [7.773, 1.135, 8.801], [0.888, 9.844, 7.89], [3.356, 7.191, 11.95], [8.456, 7.984, 7.467], [6.737, 3.186, 5.99], [4.131, 5.992, 12.723], [7.666, 0.177, 10.083], [1.851, 8.677, 5.706], [4.619, 3.127, 18.363], [4.577, 2.069, 22.096], [6.364, 1.957, 18.546], [8.102, 3.104, 18.302], [1.235, 8.471, 18.374], [2.826, 0.92, 22.52], [1.33, 4.304, 16.828], [9.829, 1.785, 18.49], [2.824, 9.986, 20.993], [6.33, 9.984, 20.991], [4.651, 1.842, 16.686], [4.577, 3.322, 20.514], [2.88, 7.259, 18.784], [6.329, 8.612, 22.461], [9.827, 8.611, 22.472], [8.088, 8.574, 20.509], [6.106, 0.691, 14.908], [2.825, 6.173, 22.521], [6.308, 9.767, 18.8], [4.577, 0.597, 20.705], [9.824, 4.731, 20.997], [8.076, 5.849, 20.701], [6.328, 0.92, 22.519], [4.533, 9.834, 16.881], [7.925, 8.431, 18.362], [4.576, 7.319, 22.093], [2.816, 5.814, 17.307], [1.069, 8.573, 20.509], [8.079, 3.324, 20.512], [9.831, 9.369, 18.703], [6.234, 7.243, 18.674], [2.821, 1.983, 18.521], [1.076, 0.6, 20.704], [2.824, 4.732, 20.999], [4.576, 5.846, 20.706], [0.988, 3.057, 18.405], [6.364, 4.499, 18.845], [6.328, 3.361, 22.467], [2.863, 1.38, 14.996], [8.079, 0.6, 20.701], [1.188, 9.849, 16.896], [10.2, 3.725, 14.678], [1.076, 3.322, 20.517], [2.823, 8.612, 22.461], [6.327, 6.171, 22.52], [8.079, 2.067, 22.095], [6.327, 4.733, 20.996], [6.326, 5.811, 17.178], [4.578, 8.572, 20.509], [4.599, 4.497, 16.929], [1.025, 6.93, 17.128], [6.324, 0.536, 17.069], [8.02, 9.767, 16.859], [9.817, 4.377, 18.765], [8.154, 6.913, 17.117], [8.078, 7.319, 22.092], [4.488, 6.988, 16.865], [9.822, 3.359, 22.471], [9.82, 0.402, 16.893], [2.858, 0.598, 17.07], [1.073, 7.32, 22.094], [2.831, 4.503, 18.889], [9.824, 6.168, 22.522], [9.827, 9.981, 20.995], [9.827, 0.916, 22.522], [1.074, 5.848, 20.706], [4.553, 8.389, 18.362], [7.786, 4.303, 16.665], [10.047, 0.302, 14.841], [1.5, 3.258, 15.052], [2.827, 3.362, 22.472], [1.076, 2.066, 22.099], [1.023, 1.874, 16.602], [8.117, 1.736, 16.633], [2.842, 5.1, 15.132], [1.007, 0.566, 12.534], [4.61, 1.512, 14.29], [5.334, 3.262, 14.044], [4.504, 5.005, 14.287], [5.953, 5.797, 14.996], [9.82, 5.501, 16.602], [8.059, 2.94, 14.761], [2.846, 9.794, 18.834]]}, "structure_after_r2SCAN": {"cell_angstrom": [10.5, 10.5, 28.0], "elements": "O Si Si O O Si Si O O Si O O Si O O O O O Si O O O O O O O O O Si O O Si O O O Si Si O O O Si O O O Si O O Si O O Si Si Si O Si O O O O Si O O Si Si Si O Si Si O O O O Hf Hf O Hf Hf O O O Hf Hf O O O O O O O O O O Hf O O O Hf Hf Hf O O O O O O Hf O Hf O O O O O O O O O Hf Hf Hf O O O Hf O O O Hf O O Hf Hf Hf O O Hf O O Hf O O Hf O Hf O O O O Nb O Nb O Ca Ca O", "tags": "10001011111010010011000010101010111011110000100001011100011010100010011012111211221212221212222112122111222112121122222121111112121121222211112211111111111", "positions_angstrom": [[0.008, 0.293, 10.009], [2.773, 7.508, 6.359], [5.548, 6.995, 7.164], [3.584, 1.217, 8.104], [2.666, 0.332, 10.336], [3.217, 6.475, 8.87], [10.18, 5.155, 10.913], [2.634, 3.23, 12.825], [4.926, 9.986, 10.044], [5.025, 9.783, 11.673], [8.138, 2.565, 9.462], [2.497, 7.604, 7.959], [10.299, 10.382, 13.155], [8.548, 8.969, 6.202], [0.393, 4.509, 6.938], [10.395, 8.789, 12.934], [6.854, 7.806, 7.676], [10.115, 5.268, 9.301], [4.032, 0.771, 9.581], [4.274, 8.462, 12.135], [9.142, 8.653, 8.772], [6.147, 5.694, 6.402], [2.276, 0.732, 5.972], [8.913, 0.657, 7.739], [1.21, 4.842, 11.308], [10.33, 0.14, 5.594], [1.452, 2.516, 10.521], [8.212, 4.478, 7.645], [1.259, 0.945, 10.821], [4.796, 1.503, 5.822], [8.992, 4.123, 11.405], [2.027, 4.667, 6.892], [3.124, 6.801, 10.404], [8.983, 0.316, 12.35], [4.985, 2.007, 10.048], [0.05, 9.358, 9.192], [5.108, 3.608, 9.809], [4.457, 0.577, 12.495], [6.583, 9.787, 12.122], [1.907, 7.349, 12.525], [6.69, 4.342, 7.102], [7.545, 0.778, 5.478], [4.416, 7.71, 6.207], [2.776, 3.269, 6.482], [7.604, 0.419, 11.616], [5.593, 3.934, 8.245], [2.401, 5.958, 5.924], [9.656, 5.201, 7.754], [9.346, 6.672, 7.143], [7.331, 2.046, 11.902], [8.824, 0.057, 6.207], [2.321, 3.66, 11.316], [0.502, 7.779, 11.836], [0.726, 8.39, 10.327], [1.202, 10.078, 6.299], [2.55, 5.073, 8.38], [4.798, 6.534, 8.524], [9.929, 6.57, 11.659], [3.692, 4.091, 10.469], [6.364, 1.635, 6.235], [6.383, 4.15, 10.687], [6.475, 1.238, 7.817], [7.728, 3.264, 10.863], [3.366, 1.736, 6.589], [7.773, 1.135, 8.801], [0.888, 9.844, 7.89], [3.396, 7.128, 11.946], [8.456, 7.984, 7.467], [6.737, 3.186, 5.99], [4.24, 5.963, 12.672], [7.633, 0.136, 10.026], [1.851, 8.677, 5.706], [4.79, 3.057, 17.931], [4.752, 1.952, 21.678], [6.485, 1.858, 18.159], [8.268, 3.009, 17.937], [1.395, 8.358, 17.971], [3.001, 0.804, 22.102], [1.45, 4.192, 16.493], [9.998, 1.671, 18.224], [2.998, 9.87, 20.574], [6.504, 9.868, 20.573], [4.833, 1.749, 16.248], [4.751, 3.205, 20.096], [3.041, 7.17, 18.365], [6.504, 8.495, 22.043], [10.002, 8.494, 22.054], [8.262, 8.457, 20.091], [6.411, 0.789, 14.554], [2.999, 6.056, 22.103], [6.465, 9.652, 18.392], [4.752, 0.481, 20.287], [9.999, 4.614, 20.579], [8.251, 5.733, 20.283], [6.502, 0.803, 22.101], [4.701, 9.75, 16.449], [8.093, 8.32, 17.966], [4.751, 7.203, 21.675], [2.901, 5.726, 16.897], [1.243, 8.457, 20.091], [8.254, 3.207, 20.094], [10.0, 9.289, 18.317], [6.389, 7.151, 18.214], [3.023, 1.893, 18.105], [1.25, 0.484, 20.286], [2.998, 4.616, 20.581], [4.75, 5.73, 20.288], [1.138, 2.937, 18.034], [6.502, 4.395, 18.423], [6.503, 3.245, 22.049], [2.99, 1.314, 14.7], [8.253, 0.484, 20.283], [1.343, 9.72, 16.484], [10.367, 3.618, 14.317], [1.25, 3.206, 20.099], [2.997, 8.496, 22.043], [6.501, 6.055, 22.102], [8.253, 1.951, 21.676], [6.501, 4.617, 20.578], [6.592, 5.708, 16.762], [4.752, 8.455, 20.091], [4.842, 4.367, 16.343], [1.144, 6.818, 16.752], [6.517, 0.434, 16.694], [8.182, 9.636, 16.469], [9.977, 4.27, 18.372], [8.395, 6.779, 16.782], [8.253, 7.203, 21.674], [4.604, 6.847, 16.407], [9.997, 3.243, 22.052], [9.984, 0.302, 16.66], [2.989, 0.486, 16.684], [1.248, 7.204, 21.675], [3.089, 4.411, 18.452], [9.998, 6.051, 22.103], [10.001, 9.865, 20.576], [10.001, 0.8, 22.104], [1.249, 5.731, 20.287], [4.709, 8.276, 17.913], [7.981, 4.164, 16.277], [10.059, 0.427, 14.618], [1.658, 3.156, 14.707], [3.001, 3.246, 22.054], [1.25, 1.95, 21.681], [1.145, 1.742, 16.305], [8.308, 1.607, 16.387], [2.906, 5.056, 14.82], [1.035, 0.636, 12.4], [4.788, 1.547, 14.102], [5.358, 3.307, 13.716], [4.744, 5.032, 14.265], [6.324, 5.831, 14.677], [9.984, 5.376, 16.095], [8.362, 2.579, 14.39], [3.012, 9.682, 18.415]]}, "run_times": ["melt and quench of 2 cells with the learned potential PET-MAD, 64 runs (155 atoms): 2,238 to 5,243 s each on 4 vCPUs (AMD EPYC, Intel Xeon).", "r²SCAN relaxation, 128 runs (155 atoms): 98 to 640 s each on 16 vCPUs (AMD EPYC, Intel Xeon).", "HSE06 single point, 4 runs (155 atoms): 400 to 647 s each on 16 vCPUs (AMD EPYC)."]}